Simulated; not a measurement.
{"formula": "La5O2NS4", "space_group": "C2/m", "property": "point defect", "of": {"defect": "La vacancy", "site": ["La", "4i", 0.2666, 0, 0.2064]}, "method": {"name": "DD-RSH-CAM supercell at one k-point, with the atoms held where r²SCAN left them after a search in PBEsol, and corrected for its size", "program": "VASP 6.6.1, with our DFT code for the band gap and the permittivities, and pydefect 0.10.1 for the correction", "known_error": "This sort of defect wasn't checked systematically, but donors' levels deeper than 0.1 eV were 0.4 eV from measured ones on average, and anion vacancies' 0.2 eV."}, "notes": ["VASP then ran DD-RSH-CAM on four of the defect's structures and on the perfect cell, with the atoms held. Those are the states that were stable in r²SCAN or might become so, and the hybrid hasn't tested any other charge. The valence-band top is the perfect cell's highest level, moved by r²SCAN's step from its k-point to the true top, and the gap of 2.7 eV is DD-RSH-CAM's by our DFT code. DD-RSH-CAM's share of exact exchange falls from 100% at short range to 17% at long range, which is the inverse of the crystal's electronic permittivity, and is half way between at 0.4 Å.", "Only the nearest neighbours are listed, so longer bonds may be left out.", "In our tests on nine oxides of Zn, Cd or main-group metals, DD-RSH-CAM's gap was always wider than the measured one, by 0.7 eV on average. So this gap may be too wide, and levels may lie nearer one edge or both than is given.", "The remaining notes are on the crystal's structure and ground state.", "The gap in r²SCAN is typically 20 to 30% too narrow, by our tests."], "caution": "Some of these results are doubtful; see the notes after them.", "structure": {"cell": {"a": 15.785, "b": 4.097, "c": 16.789, "beta": 101.03}, "sites": [["La", "4i", 0.0165, 0, 0.1673], ["La", "4i", 0.0777, 0, 0.5933], ["La", "4i", 0.2666, 0, 0.2064], ["La", "4i", 0.3591, 0, 0.5859], ["La", "4i", 0.3756, 0, 0.9755], ["O", "4i", 0.138, 0, 0.0964], ["O", "4i", 0.4966, 0, 0.0857], ["N", "4i", 0.0728, 0, 0.4504], ["S", "4i", 0.1786, 0, 0.9005], ["S", "4i", 0.2869, 0, 0.4057], ["S", "4i", 0.3426, 0, 0.7567], ["S", "4i", 0.453, 0, 0.2835]], "relaxed_in": "r²SCAN", "starting_structure": "a calculated one from the Materials Project"}, "values": {"host_band_gap_eV": 2.66, "stable_charges": null, "transition_levels": [{"charges": "+1/-1", "above_valence_band_eV": null, "below_conduction_band_eV": null}, {"charges": "-1/-3", "above_valence_band_eV": 0.86, "below_conduction_band_eV": 1.8}]}, "ground_state": {"method": "r²SCAN", "program": "our DFT code", "energy_above_hull_meV_per_atom": 3, "magnetic_order": "none"}, "notes_on_the_results": {"notes": ["Charges from +1 to −3 were calculated, in a supercell of 72 atoms whose images lie 10.0 Å apart. There, at one mean-value k-point, away from Γ, VASP relaxed 38 defect structures with PBEsol, and then, with r²SCAN, the best at each charge that the defect held. A relaxation stops, often at its first step in the second functional, once it is predicted to gain under 4 meV more in the first or 8 meV in the second, and that gain is counted. One that runs out of steps may have up to 50 meV left. The size correction (after Kumagai and Oba) uses a static permittivity of 19 to 21 by axis. Of three sites it is on the one that is lowest at a charge of −3, by 1.32 and 1.56 eV in PBEsol. Its other charges were started only there, and on another site its levels may differ. Of the five sites that La has, only three were calculated.", "As the Fermi level rises through the gap, the defect's charge seems to go from +1 to −1, then −3. (+1/−1) isn't settled: at a charge of 0, its hole might trap itself in so polar a crystal, and no distortion that would trap it was calculated. Whatever that state's energy, the charges +1 and −1 cross 0.81 eV above the valence-band top and 1.85 eV below the conduction-band bottom, so the acceptor level is at least that deep. The charge of +1 may not be stable at all, since the state at a charge of 0 may lie lower. (−1/−3) lies 0.86 eV above the valence-band top and 1.80 eV below the conduction-band bottom. It takes more than one electron at once, but there the charge −2 lies 0.09 eV higher, so near that a negative U isn't shown.", "Counting from the valence-band top, the study from r²SCAN's energies, in HSE06's gap of 2.3 eV, has (+1/−1) unsettled at 0.42 eV; (−1/−3) at 0.50 eV. That puts (−1/−3) 1.78 eV below HSE06's conduction-band bottom.", "At a charge of −3, its nearest O (at first 2.47 Å away) moves about 0.65 Å outwards, and its 5 nearest S (at first 2.82 to 2.98 Å away) move by up to 0.3 Å outwards. At a charge of −1, one S atom nearby moves 1.5 Å, and then has 1 S at 2.09 Å. At a charge of +1, one S atom nearby moves 2.2 Å towards the site, and then has 2 S at 2.07 Å.", "At a charge of +1 at least one starting structure didn't settle, or rearranged the whole cell, and is left out. At a charge of −1 or above, the vacancy's holes can bond the anions around it in many ways. So further starting structures brought those anions together, or moved one towards the empty site. The most promising new structures, if any, were also relaxed in r²SCAN, and count where it finds them clearly lower. A still lower one isn't ruled out. Much of the conduction-band bottom lies on La, whose 4f levels r²SCAN misplaces, so the defect's levels are less sure than usual."]}, "run_times": {"this_property": ["Our DFT code, r²SCAN DFPT permittivity and Born charges with their ground state (24 atoms, 40 k-points, further k-points of its own for the field's response): 41 s on 16 vCPUs (AMD EPYC).", "Our DFT code, RPA@r²SCAN dielectric matrix at one q-point with its ground state (24 atoms, 3 k-points, 2,223 empty bands, 100 eV screening cutoff): 2.7 min on 16 vCPUs (AMD EPYC).", "Our DFT code, DD-RSH-CAM single point (24 atoms, 24 k-points): 3.0 min on 32 vCPUs (AMD EPYC).", "Our DFT code, DD-RSH-CAM's screened stand-in single point with band energies (24 atoms, 24 k-points, bands at 3 k-points): 4.7 min on 32 vCPUs (AMD EPYC).", "Our DFT code, r²SCAN single point (24 atoms, 24 k-points): 17 s on 4 vCPUs (AMD EPYC).", "Our DFT code, HSE06 single point with band energies (24 atoms, 24 k-points, bands at 3 k-points): 4.2 min on 32 vCPUs (AMD EPYC).", "Our DFT code, r²SCAN single point with band energies (24 atoms, 40 k-points, bands at 4 k-points): 19 s on 16 vCPUs (AMD EPYC).", "Our DFT code, r²SCAN DFPT Γ-point phonons, permittivity and Born charges with their ground state (24 atoms, 40 k-points, further k-points of its own for the field's response): 2.1 min on 16 vCPUs (AMD EPYC).", "pydefect, finite-size charge corrections, 52 runs: 2 to 9 s each on 4 vCPUs, summing to 2.9 min.", "Its runs, timed or not, include those on the perfect crystal, and the semilocal search for the defect's structures."]}}